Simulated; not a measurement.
{"film": "amorphous In–Ga–Zn oxide (In:Ga:Zn = 10:1:1)", "defect": "an oxygen vacancy", "method": "Plane-wave PAW DFT in VASP 6.6.1, with the potentials In_d, Ga_d_GW, Zn, O and H, at 450 eV, in a periodic amorphous cell of about 72 metal atoms, made self-consistent at the one k-point (¼, ¼, ¼). Each run begins with a rough one in PBEsol, which in a charged cell gives a BRMIX warning, as it starts from neutral atoms. Every run is a single point at a structure that r²SCAN relaxed in our DFT code, in a cell that a learned potential had quenched. A defect's structure is a minimum from a search about one site. It needn't be the lowest there, nor its charge the stable one. The cell has one defect for about 100 O, and a uniform background cancels any charge. Its O are matched to the perfect film's by the least movement, which also names any vacant site, and a distance from the defect is from the nearest of that site and its H. The O K edge is the absorption of X-rays by one O's 1s electron, in the dipole approximation, as the mean of three polarisations. The cell is made self-consistent, without spin, with a whole 1s electron or half of one taken from that O and from the cell, in the meta-GGA r²SCAN or LAK. With that density held, the empty levels are found at four special k-points. A line's energy is its level, plus the cost in total energy of the whole hole in the same functional, plus one constant for each method, which puts crystalline ZnO's highest peak at 537.6 eV, the median of seven published spectra, which span 1.1 eV. Lines are Gaussians, 1 eV wide at half height, and there are no vibrations or excitations of a second electron. Everything is for 528 to 548 eV. The edge is where the cross-section first reaches 0.25 Mb, the mean energy is weighted by it, and a peak is a maximum that stands out by 3% of the highest. An initial-state shift is the depth of r²SCAN's 1s level with no hole, less the mean in the perfect cell. For that, the levels of the half of the atoms that lie furthest from the defect are aligned with the perfect cell's. The O is the hydroxyl's, or at a vacancy the one within 4 Å whose level the vacancy changes most, up or down. It's compared with the O at the same site of the perfect film. A film's spectrum would be the mean over all its O. In, Ga and Zn count as bonded to O within 2.65, 2.35 and 2.5 Å, and to H within 2.45, 2.2 and 2.25, and H to O within 1.3.", "film's_making": "The film is modelled by 7 cubic, periodic and stoichiometric cells of 177 atoms, with no surface and no hydrogen of their own. A learned potential cooled each from a melt, at 30 K/ps from 1,900 to 700 K, at no pressure. Most compositions were cooled more slowly, but those like this one then tend to crystallise. 1 more of this film's cells was dropped for beginning to crystallise. r²SCAN relaxed the cells to zero pressure, though a cube keeps a shear stress of about 1 GPa, and aged them: it put a vacancy (neutral, and +2) or a proton at each O, or a hydride beside each metal atom, relaxed, undid that and relaxed again, and kept any form that was over 0.04 eV lower with no O–O or metal–metal bond. A wider search can still find lower ones. A sputtered or ALD film isn't made so, and its structure may differ.", "known_errors": "At three sites in r²SCAN with a whole hole, a 3×3×3 mesh in place of the four k-points changed the cross-section by 1% on average, and moved the edge and peaks by at most 0.1 eV, though a faint peak can come or go. No larger cell was tried, and no second code has repeated a spectrum.", "lab_check": "Six measured peaks of crystalline β-Ga₂O₃, In₂O₃ and Mg(OH)₂ were compared with our nearest ones. On the scale that we had fixed beforehand, from the highest peaks of ZnO and MgO, r²SCAN's with a whole hole were 1.0 eV off on average, or 30% of the peaks' spacing, which misses our bar of 15%. That matched different peaks of MgO, so after seeing the spectra we set the scale here on ZnO alone. On it the miss is 0.5 eV (15%) with a whole hole in either functional, which is no fresh test. Half a hole does as well on the oxides, but gives no separate first peak in the hydroxide. The heights weren't checked, and we found no measured spectrum of a film like these or of a defect.", "series": "O K edges: oxygen vacancies in amorphous In–Ga–Zn oxide (In:Ga:Zn = 10:1:1)", "cell": {"name": "cell 4, site 123", "atoms_with_no_defect": "In60 Ga6 Zn6 O105", "side_Å": 13.36, "film's_density_g/cm³": 6.57}, "charge": "0", "metals_about_the_vacant_site_in_the_perfect_film": "In4", "atoms_within_4_Å_of_the_defect_or_described_below,_by_their_numbers_in_this_cell,_xyz_in_Å": "the vacant site: 0.00 0.00 0.00; In 28: -1.65 -1.08 0.04; In 30: -0.83 1.86 0.07; O 124: -1.03 -0.90 -2.02; In 3: 1.18 0.17 2.22; O 92: 1.27 1.97 0.96; O 121: 1.98 -1.51 1.42; In 18: 0.96 -1.53 -2.44; O 106: -1.79 -1.21 2.14; O 75: -0.50 2.35 -2.01; O 110: -0.46 0.99 3.19; Zn 71: -1.37 0.80 -3.00; O 113: -1.21 -3.16 0.37; O 172: 1.59 -2.84 -1.07; O 154: -3.05 1.95 0.34; O 95: 1.93 0.03 -3.40; O 100: -3.80 -1.00 -0.16", "about_this_form": ["In r²SCAN this form's highest filled level lies over the conduction edge or within 0.3 eV of it, so in a larger cell the band may take its electrons."], "O": "atom 124", "is": "the most changed O within 4 Å", "neighbours_(and_how_many_O_each_metal_has)": "Zn at 1.99 Å (4 O), Zn at 2.07 Å (5 O), In at 2.13 Å (4 O), In at 2.16 Å (4 O)", "from_the_defect_Å": 2.43, "in_the_perfect_film": "Zn at 1.98 Å (4 O), Zn at 1.99 Å (5 O), In at 2.13 Å (5 O), In at 2.14 Å (5 O)", "moved_from_there_Å": 0.4, "initial-state_shift_in_r²SCAN_eV": 0.55, "of_which_the_change_from_the_perfect_film_eV": 0.37, "absorption_in_the_perfect_film": {"cross-section_in_Mb_at_every_0.5_eV_from_528_eV": {"r²SCAN, whole hole": "0.00 0.00 0.00 0.00 0.01 0.04 0.10 0.20 0.34 0.51 0.67 0.81 0.95 1.06 1.00 0.85 0.74 0.62 0.53 0.50 0.49 0.53 0.54 0.49 0.44 0.44 0.50 0.50 0.48 0.51 0.63 0.65 0.57 0.47 0.41 0.40 0.37 0.36 0.38 0.39 0.40", "r²SCAN, half a hole": "0.00 0.00 0.00 0.01 0.03 0.08 0.16 0.27 0.40 0.52 0.61 0.74 0.93 1.13 1.14 1.09 0.95 0.78 0.67 0.59 0.61 0.67 0.64 0.56 0.53 0.56 0.57 0.55 0.53 0.60 0.71 0.74 0.68 0.59 0.52 0.46 0.43 0.44 0.45 0.45 0.45", "LAK, whole hole": "0.00 0.00 0.00 0.00 0.01 0.04 0.11 0.21 0.34 0.51 0.66 0.82 0.96 1.04 0.95 0.82 0.71 0.58 0.50 0.48 0.48 0.51 0.51 0.46 0.41 0.42 0.48 0.48 0.46 0.49 0.61 0.63 0.54 0.45 0.41 0.40 0.37 0.36 0.38 0.39 0.39"}, "peaks_in_eV_(and_Mb)": {"r²SCAN, whole hole": "534.6 (1.07), 538.8 (0.54), 541.2 (0.51), 543.3 (0.66)", "r²SCAN, half a hole": "534.7 (1.16), 538.6 (0.67), 540.8 (0.57), 543.4 (0.74)", "LAK, whole hole": "534.5 (1.04), 538.8 (0.52), 543.3 (0.64)"}, "edge_eV": {"r²SCAN, whole hole": 531.68, "r²SCAN, half a hole": 531.43, "LAK, whole hole": 531.67}, "mean_energy_eV": {"r²SCAN, whole hole": 538.81, "r²SCAN, half a hole": 538.93, "LAK, whole hole": 538.8}}, "absorption_with_the_defect": {"cross-section_in_Mb_at_every_0.5_eV_from_528_eV": {"r²SCAN, whole hole": "0.00 0.00 0.00 0.00 0.01 0.07 0.16 0.29 0.44 0.56 0.66 0.79 0.91 0.94 0.87 0.86 0.89 0.85 0.71 0.58 0.57 0.56 0.52 0.47 0.41 0.41 0.48 0.49 0.48 0.51 0.53 0.46 0.38 0.34 0.31 0.28 0.25 0.26 0.27 0.28 0.31", "r²SCAN, half a hole": "0.00 0.00 0.00 0.03 0.09 0.15 0.22 0.36 0.52 0.63 0.70 0.78 0.88 0.92 0.94 1.05 1.11 1.05 0.87 0.76 0.74 0.71 0.65 0.55 0.52 0.58 0.59 0.56 0.58 0.64 0.60 0.51 0.46 0.42 0.36 0.31 0.30 0.30 0.30 0.32 0.34", "LAK, whole hole": "0.00 0.00 0.00 0.00 0.02 0.08 0.18 0.32 0.45 0.54 0.66 0.80 0.90 0.88 0.82 0.85 0.88 0.81 0.65 0.54 0.54 0.53 0.49 0.44 0.39 0.40 0.46 0.47 0.47 0.50 0.51 0.43 0.35 0.33 0.31 0.27 0.25 0.26 0.27 0.28 0.31"}, "peaks_in_eV_(and_Mb)": {"r²SCAN, whole hole": "534.3 (0.95), 536.0 (0.89), 542.9 (0.53)", "r²SCAN, half a hole": "536.0 (1.11), 540.8 (0.60), 542.6 (0.64)", "LAK, whole hole": "534.1 (0.91), 535.9 (0.88), 542.8 (0.52)"}, "edge_eV": {"r²SCAN, whole hole": 531.38, "r²SCAN, half a hole": 531.12, "LAK, whole hole": 531.27}, "mean_energy_eV": {"r²SCAN, whole hole": 538.21, "r²SCAN, half a hole": 538.24, "LAK, whole hole": 538.16}}, "change_from_the_perfect_film_eV": {"edge": {"r²SCAN, whole hole": -0.3, "r²SCAN, half a hole": -0.31, "LAK, whole hole": -0.4}, "mean energy": {"r²SCAN, whole hole": -0.6, "r²SCAN, half a hole": -0.69, "LAK, whole hole": -0.63}}, "run_times": ["r²SCAN ground state, with core levels and field gradients, in VASP, 2 runs (176 to 177 atoms): 534 to 661 s each on 16 vCPUs (Intel Xeon).", "r²SCAN single point with a core hole, and its absorption at that density, in VASP, 2 runs (176 to 177 atoms): 2,613 to 3,365 s each on 16 vCPUs (AMD EPYC, Intel Xeon).", "r²SCAN single point with half a core hole, and its absorption at that density, in VASP, 2 runs (176 to 177 atoms): 1,906 to 2,751 s each on 16 vCPUs (Intel Xeon).", "LAK single point with a core hole, and its absorption at that density, in VASP, 2 runs (176 to 177 atoms): 2,654 to 3,657 s each on 16 vCPUs (AMD EPYC).", "LAK ground state, with core levels and field gradients, in VASP, 2 runs (176 to 177 atoms): 669 to 1,038 s each on 16 vCPUs (AMD EPYC, Intel Xeon)."]}